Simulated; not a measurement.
{"formula": "La2Si3O9", "space_group": "P6_3/m", "property": "dielectric response", "method": {"name": "r²SCAN perturbation theory, at 0 K", "program": "dft", "known_error": "In our tests against measurements, in r²SCAN, electronic permittivities of main-group and closed-shell compounds were typically 4% too high (65 crystals), and static ones under 20 were 4% off (85, mostly measured at room temperature)."}, "notes": ["The indices and the reflectance, at normal incidence, hold well below the gap and above the vibrations, and the polarisability is by Clausius and Mossotti's relation. A single permittivity is a mean over directions, and the single index and the reflectance follow from the mean electronic permittivity. The principal indices are listed lowest first, and the birefringence is their spread.", "Tensors have x along a and y in the plane of a and b, and a Born tensor is that of the atom at its site's listed position, with a row for each direction of the field. An element's sites are numbered in the structure's order.", "The listed frequencies are harmonic, at Γ and transverse, with each degenerate set given once. Stability away from Γ wasn't calculated.", "The remaining notes are on the crystal's structure and ground state.", "The gap in r²SCAN is typically 20 to 30% too narrow, by our tests."], "caution": "The crystal's structure or ground state is in some doubt; see the notes after the results.", "structure": {"cell": {"a": 6.786, "c": 10.161}, "sites": [["La", "4f", "1/3", "2/3", 0.0272], ["Si", "6h", 0.2738, 0.0398, 0.25], ["O", "6h", 0.0338, 0.7938, 0.25], ["O", "12i", 0.0419, 0.6362, 0.6175]], "relaxed_in": "r²SCAN", "starting_structure": "a calculated one from the Materials Project"}, "values": {"static_permittivity": 9.13, "electronic_permittivity": 2.98, "ionic_permittivity": 6.15, "refractive_index": 1.73, "principal_refractive_indices": [1.719, 1.73, 1.73], "birefringence": 0.01, "reflectance_below_the_gap": 0.071, "electronic_polarisability_Å3_per_formula_unit": 19.2, "static_permittivity_tensor": [[9.78, 0, 0], [0, 9.78, 0], [0, 0, 7.83]], "electronic_permittivity_tensor": [[2.99, 0, 0], [0, 2.99, 0], [0, 0, 2.96]], "born_charges_e": [{"site": "La", "mean": 4.03, "tensor": [[4.21, 0.05, 0], [-0.05, 4.21, 0], [0, 0, 3.66]]}, {"site": "Si", "mean": 3.31, "tensor": [[3.65, 0, 0], [0.06, 2.8, 0], [0, 0, 3.47]]}, {"site": "O1", "mean": -1.84, "tensor": [[-2.41, -0.73, 0], [-0.72, -1.91, 0], [0, 0, -1.21]]}, {"site": "O2", "mean": -2.08, "tensor": [[-2.13, -0.22, 0.56], [-0.22, -1.75, -0.52], [0.46, -0.59, -2.35]]}], "infrared_active_frequencies_cm-1": [153, 161, 203, 297, 361, 424, 444, 516, 738, 899, 936, 1023], "permittivity_that_each_adds": [0.28, 3.03, 1.01, 0.03, 0.43, 0.5, 0.01, 0.02, 0.24, 0.12, 0.31, 0.17], "other_optical_frequencies_cm-1": [71, 78, 91, 115, 130, 143, 148, 164, 171, 171, 186, 196, 197, 218, 263, 290, 299, 311, 332, 346, 366, 367, 427, 452, 456, 478, 519, 534, 561, 565, 610, 611, 741, 914, 934, 949, 959, 963, 995, 997, 1022, 1079], "highest_polar_longitudinal_frequency_cm-1": 1088}, "ground_state": {"method": "r²SCAN", "program": "dft", "energy_above_hull_meV_per_atom": 43, "magnetic_order": "none"}, "notes_on_the_results": {"notes": ["Of the 6.15 that the ions add to the mean permittivity, 3.03 comes from the vibration at 161 cm⁻¹ (kinetic energy 43% La, 36% O and 20% Si), 1.01 from that at 203 cm⁻¹ (62% O and 32% La) and 0.50 from that at 424 cm⁻¹ (65% O and 35% Si). The lowest vibration that adds 0.1 or more is at 153 cm⁻¹ (83% O and 11% La), and adds 0.28. The polar vibrations' mean frequency, weighted by what each adds and taken over inverse squares, is 196 cm⁻¹.", "The lowest optical vibration's kinetic energy is 82% La and 18% O, and the highest one's 57% O and 43% Si.", "The structure's symmetry forbids piezoelectricity.", "The remaining notes are on the crystal's structure and ground state.", "Learned potentials relaxed some other structures of this formula and put them higher, and DFT didn't calculate them, so one may still be lower."]}, "run_times": {"this_property": ["r²SCAN DFPT Γ-point phonons, permittivity and Born charges with their ground state (28 atoms, 48 k-points, further k-points of its own for the field's response): 55 s on 16 vCPUs (AMD EPYC)."]}}